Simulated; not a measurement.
{"formula": "In3AlSb4", "space_group": "I-42m", "property": "self-trapping of a carrier as a small polaron", "of": {"carrier": "electron"}, "method": {"name": "r²SCAN+rVV10 supercell at one k-point, searched from several distortions in PBEsol, with the carrier's self-interaction avoided by taking its energy from an orbital of the distorted, neutral cell and its forces from a run with a twentieth of it", "program": "VASP 6.6.1, with our DFT code for the permittivities", "known_error": "In 34 cases in oxides and halides, of which only three were free holes, it agreed with measurement on whether a carrier traps itself."}, "notes": ["A starting distortion around a single atom was calculated for In, and for no other element.", "The values leave out spin–orbit coupling.", "The remaining notes are on the crystal's structure and ground state.", "Without spin–orbit coupling, a narrow gap in r²SCAN+rVV10 of a compound of Sb, Te, Hg or Tl can be too wide as well as too narrow.", "With spin–orbit coupling a gap in r²SCAN+rVV10 is usually too narrow, so it needn't be nearer the real one than the gap without."], "structure": {"cell": {"a": 6.425, "c": 12.845}, "sites": [["In", "2a", 0, 0, 0], ["In", "4d", 0, 0.5, 0.25], ["Al", "2b", 0, 0, 0.5], ["Sb", "8i", 0.2395, 0.2395, 0.3792]], "relaxed_in": "r²SCAN+rVV10", "starting_structure": "a guess, made by putting other elements into another crystal's structure, and relaxing or resizing it with learned potentials"}, "values": {"trapping_energy_eV": 0.0}, "ground_state": {"method": "r²SCAN+rVV10", "program": "our DFT code", "energy_above_hull_meV_per_atom": 1, "magnetic_order": "none"}, "notes_on_the_results": {"notes": ["The supercell has 48 atoms, and its images lie 12.0 Å apart. In that cell, at one mean-value k-point, away from Γ, VASP relaxed two starting distortions with PBEsol, in which none bound the electron, and then the likeliest of them with r²SCAN+rVV10. In r²SCAN+rVV10, at that k-point, the undistorted cell's lowest empty orbital is 49% on Sb, 40% on In and 11% on Al, counting only what lies within spheres about the atoms, which would miss much of it if it is s-like.", "No self-trapped electron was found. From the likeliest starting structure it spread too far to count as localised in both functionals, even when the forces that it exerts on the atoms were artificially increased. So the trapping energy is given as 0. A large polaron, wider than the cell, isn't ruled out."]}, "run_times": {"this_property": ["Our DFT code, r²SCAN single point, 2 runs (8 atoms): 7 s (32 k-points) and 11 s (147 k-points) on 4 vCPUs (AMD EPYC).", "Our DFT code, r²SCAN single point with band energies, 2 runs (8 atoms, 5×5×5 k-mesh): 11 s (bands at 3 k-points) and 20 s (bands at 61 k-points) on 4 vCPUs (AMD EPYC).", "Our DFT code, r²SCAN DFPT Γ-point phonons, permittivity and Born charges with their ground state (8 atoms, 147 k-points, further k-points of its own for the field's response): 71 s on 16 vCPUs (AMD EPYC)."]}}